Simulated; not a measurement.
{"formula": "BiN3S4Cl4", "space_group": "P-1", "property": "relaxed structure and formation energy", "method": {"name": "r²SCAN+rVV10", "program": "dft", "known_error": "On crystals of molecules or chains in our tests, it missed measured formation enthalpies by 0.07 eV per atom and volumes by 3% on average. Its competing phases and elements may have used any of our builds. Put on one zero, their energies agreed within 0.13 meV per atom in nine of ten, but about one magnetic run in fifty ended in another state."}, "notes": ["The values with spin–orbit coupling rest on a further run, with no atom moved. All the others leave it out. In our tests on four compounds of Pb, formation energies lay 0.12 eV per atom below measured enthalpies on average without the coupling, and 0.03 below with it.", "The hull is built from a list of measured and predicted phases of these elements, in the same method. Most of those were relaxed by a learned potential and then loosely by DFT, which in a few left the potential's cell as it was.", "Without spin–orbit coupling, which lowers free atoms of Tl, Pb, Bi and Po, the cohesive energy is too high.", "A label such as N1 counts that element's sites, in the structure's order.", "Our list of phases has no other structure of this formula, so none was compared."], "caution": "Some of these results are doubtful; see the notes after them.", "values": {"formation_energy_eV_per_atom": -0.235, "energy_above_hull_meV_per_atom": 232, "cohesive_energy_eV_per_atom": 3.11, "band_gap_eV": 2.35, "gap_is_direct": false, "least_direct_gap_eV": 2.42, "density_g_per_cm3": 3.04, "volume_Å3_per_atom": 23.74, "magnetic_order": "none", "formation_energy_with_spin_orbit_eV_per_atom": -0.199, "band_gap_with_spin_orbit_eV": 2.31, "least_direct_gap_with_spin_orbit_eV": 2.38, "dimensions_of_bonding": 1, "is_polar": false, "nearest_neighbours_Å": {"N–S": 1.54, "Bi–Cl": 2.53}, "neighbours": {"Bi": "6 Cl at 2.53 to 2.99 Å [BiCl₆ octahedron, uneven bonds, angles 83 to 98°]", "N1, N2 and N3": "2 S at 1.54 to 1.57 Å (138 to 151° apart)", "S1 and S2": "2 N at 1.54 to 1.57 Å (118° apart)", "S3 and S4": "1 N at 1.55 to 1.57 Å and 1 S at 2.11 Å (N–S–S 112 to 114°)", "Cl1 and Cl4": "2 Bi at 2.68 to 2.99 Å (96 to 97° apart)", "Cl2 and Cl3": "1 Bi at 2.53 to 2.63 Å"}, "lowest_mixture_of_other_formulas": [{"formula": "BiCl3", "space_group": "Cmc2_1", "share_of_atoms": 0.333, "formation_energy_eV_per_atom": -1.23, "structure_is_from": "our own calculations"}, {"formula": "N2", "space_group": "P4_2/mnm", "share_of_atoms": 0.25, "formation_energy_eV_per_atom": -0.047, "structure_is_from": "the Materials Project"}, {"formula": "S", "share_of_atoms": 0.25}, {"formula": "S2Cl2", "space_group": "Fdd2", "share_of_atoms": 0.167, "formation_energy_eV_per_atom": -0.269, "structure_is_from": "the Materials Project"}], "energy_above_that_mixture_meV_per_atom": 232}, "structure": {"cell": {"a": 7.429, "b": 9.281, "c": 9.211, "alpha": 67.52, "beta": 86.85, "gamma": 76.38}, "sites": [["Bi", "2i", 0.2447, 0.0386, 0.3819], ["N", "2i", 0.0522, 0.5745, 0.3254], ["N", "2i", 0.1081, 0.6921, 0.0176], ["N", "2i", 0.4142, 0.5677, 0.3139], ["S", "2i", 0.0274, 0.3549, 0.8492], ["S", "2i", 0.2438, 0.5334, 0.4139], ["S", "2i", 0.3045, 0.7121, 0.9594], ["S", "2i", 0.4985, 0.6325, 0.1482], ["Cl", "2i", 0.1178, 0.7825, 0.6155], ["Cl", "2i", 0.146, 0.9496, 0.1777], ["Cl", "2i", 0.3071, 0.3031, 0.1646], ["Cl", "2i", 0.4046, 0.1203, 0.6239]], "relaxed_in": "r²SCAN+rVV10", "before_relaxation": {"source": "a measured one from the Crystallography Open Database", "space_group": "P-1", "cell": {"a": 7.461, "b": 9.318, "c": 9.318, "alpha": 67.66, "beta": 87.01, "gamma": 76.69}, "sites": [["Bi", "2i", 0.2436, 0.0406, 0.3803], ["N", "2i", 0.057, 0.5809, 0.332], ["N", "2i", 0.1068, 0.6947, 0.0293], ["N", "2i", 0.4144, 0.5491, 0.3152], ["S", "2i", 0.0275, 0.351, 0.8435], ["S", "2i", 0.2445, 0.5336, 0.4116], ["S", "2i", 0.3011, 0.7084, 0.9646], ["S", "2i", 0.4962, 0.6296, 0.1494], ["Cl", "2i", 0.1226, 0.786, 0.6171], ["Cl", "2i", 0.1453, 0.9495, 0.1831], ["Cl", "2i", 0.305, 0.2976, 0.1629], ["Cl", "2i", 0.4162, 0.1179, 0.6229]]}}, "measured": ["Measured at an unlisted temperature: a = 7.461 Å, b = 9.318 Å, c = 9.318 Å, α = 67.66°, β = 87.01° and γ = 76.69° (Kruss and Ziegler, Zeitschrift für Naturforschung B 27, 1282, 1972; COD 7222185). The relaxed volume is 2.2% smaller. In the measured cell, the relaxed fractional coordinates put every atom within 0.17 Å of its measured place. One S atom's 2 nearest N in the measured crystal lie at a mean of 1.51 Å, and in the relaxed one the same atoms lie at a mean of 1.56 Å. Either the calculation or the measurement may be at fault, since published coordinates are often much less sure than the cell."], "notes_on_the_results": {"notes": ["DFT reaches this structure both by itself and after a learned potential has taken the relaxation's first steps. No distortion of lower symmetry was looked for, except any that an order of spins or orbitals brings, so the crystal may be unstable against one.", "Through its 6 Cl, Bi shares edges with 2 Bi. That count leaves out N and S.", "The strongest bonds, judged by their lengths, form chains and separate N₃S₄ groups, and the shortest contact between those is S–Cl at 3.04 Å.", "The formation energy is relative to rhombohedral Bi, N₂ molecules, orthorhombic S₈ and Cl₂ molecules.", "No moments survive from a start with parallel spins.", "The band gap is indirect, from the zone-boundary point k = (0, 0.5, 0.5) to the zone-boundary point k = (0.5, 0, −0.5). The least direct gap lies at a point near k = (0.37, 0.14, 0.19). Here k is in the reciprocal axes of the conventional cell.", "Spin–orbit coupling narrows the gap in r²SCAN+rVV10 little, if at all. In our tests on such compounds of Pb, Bi or Po, that gap was typically 20 to 30% narrower than HSE06's, which may itself be too wide."]}, "run_times": {"relaxation_and_ground_state": ["The learned potential PET-MAD, first guess at the structure, which DFT may not use (24 atoms): 18 s on 4 vCPUs (AMD EPYC).", "r²SCAN+rVV10 single point, 2 runs (24 atoms, 18 k-points, spin-polarised): 11 to 18 s each on 16 vCPUs (AMD EPYC).", "r²SCAN+rVV10 single point (24 atoms, 12 k-points): 14 s on 4 vCPUs (AMD EPYC).", "r²SCAN+rVV10 relaxation, 3 runs (24 atoms): from 9 s (12 k-points, 7 steps) to 25 s (18 k-points, 10 steps) on 16 vCPUs (AMD EPYC), summing to 52 s.", "r²SCAN+rVV10 single point with band energies, 3 runs (24 atoms, 18 k-points): from 19 s (bands at 15 k-points) to 35 s (bands at 51 k-points) on 16 vCPUs (AMD EPYC), summing to 74 s.", "r²SCAN+rVV10+SOC single point with band energies (24 atoms, 12 k-points, bands at 13 k-points): 23 s on 16 vCPUs (AMD EPYC).", "Together these used 50 vCPU-minutes."]}}